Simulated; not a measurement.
{"material": "amorphous As₃₉Ge₁₈Te₂₈Se₁₅", "family": "selector and phase-change alloys", "design": {"base": "As", "second": "Ge", "second_percent": 18, "third": "Te", "third_percent": 28, "fourth": "Se", "fourth_percent": 15}, "nominal_atomic_percent": {"As": 39.0, "Ge": 18.0, "Se": 15.0, "Te": 28.0}, "method": "One cell of this glass, which learned potentials quenched from the melt and DFT then relaxed. One cell's values scatter about the glass's. The melts were cooled under a load, which was chosen to bring six trial glasses near their measured densities. So fast a quench leaves more disorder than a real glass has, and the composition may really crystallise or unmix. VASP then calculated the cells in r²SCAN+rVV10 at one k-point, without spin. A cell counts as relaxed if no force is over 0.15 eV/Å. A learned potential proposes how the ions follow a strain or a field, and directions in which it slides are pinned. That can leave one cell's modulus a fifth too high. The moduli are Voigt's averages, an upper bound. Neighbours are counted within 0.4 Å of the sum of their covalent radii but not across four-membered rings, and their means are over the atoms. The mean bond length averages each kind of bond's median. The formation energy is from the elements' crystals and molecules, whose runs had their own cutoff and k-meshes, with no correction. The electrons' responses are plain r²SCAN's. The spectrum is of independent electrons on a finer mesh, with the empty bands raised by HSE06's shift. Tauc's line is fitted where α is 100,000 to 400,000 per cm. The index is at 1550 nm, from that spectrum alone. The index leaves out the defects' absorption, below the Tauc gap or under 0.25 eV in r²SCAN. A nearly gapless cell's index can be a fifth from the others'.", "check_against_measurements": {"summary": "Against measurements on chalcogenide films and glasses, this method's mean error, and its root-mean-square error in a change, were: density 3% low and 4% (32 cases, and 1 with no value); Young's modulus 14% low and 20% (32 cases); index 7% high and 11% (18 cases); dielectric constant κ 4% high and 24% (8 cases, and 2 with no value); Tauc gap 22% low and 29% (27 cases). Over amorphous materials of all sorts, they were 1% high and 2% for 50 bond lengths, and 1% high and 13% for 53 coordination numbers. Between like materials the Tauc gap did no better than predicting no change. There were too few cases to judge dielectric constant κ. No formation energy or thermal conductivity was compared.", "properties": {"density": {"bar": "met", "least_change_taken_as_resolved": "10%"}, "Young's modulus": {"bar": "missed, with an error in a change of 20%, against a bar of 13% and 44% for predicting no change", "least_change_taken_as_resolved": "22%"}, "refractive index": {"bar": "missed, with an error in a change of 11%, against a bar of 3.5% and 22% for predicting no change", "least_change_taken_as_resolved": "13%"}, "mean bond length": {"bar": "missed, with an error in a change of 2.7% among films, against a bar of 2% and 22% for predicting no change", "least_change_taken_as_resolved": "4%"}, "mean coordination number": {"bar": "missed, with an error in a change of 13% (15% among films), against a bar of 10% and 69% for predicting no change", "least_change_taken_as_resolved": "17%"}}, "failed": {"Tauc gap, between like materials": "an error in a change of 29%, against a bar of 9% and 24% for predicting no change"}}, "atoms_in_the_cell": {"As": 38, "Ge": 18, "Se": 15, "Te": 28}, "density_g_per_cm3": 5.01, "youngs_modulus_gpa": 22.458, "mean_coordination": 2.808, "mean_bond_length_angstrom": 2.548, "formation_energy_ev_per_atom": 0.027, "refractive_index": 3.615, "tauc_gap_ev": 0.949, "bulk_modulus_gpa": 16.681, "shear_modulus_gpa": 8.803, "hse06_gap_between_levels_at_gamma_ev": 1.164, "failures": ["It gave no response to a field. The electrons didn't reach self-consistency."], "structure_from_the_learned_potential": {"cubic_cell_side_angstrom": 14.278, "positions_angstrom": {"As": [[13.469, 7.826, 7.684], [2.239, 1.182, 2.055], [5.287, 1.09, 3.265], [2.835, 11.236, 13.0], [7.011, 2.745, 2.546], [0.592, 8.45, 13.41], [6.413, 10.85, 10.444], [3.379, 2.647, 3.703], [8.774, 10.735, 0.405], [11.092, 10.15, 9.352], [0.885, 2.552, 0.453], [4.557, 12.021, 9.257], [0.546, 11.362, 8.137], [3.044, 8.819, 13.597], [4.406, 0.632, 0.965], [7.701, 1.001, 13.317], [12.769, 10.164, 7.496], [13.663, 5.416, 4.802], [4.738, 9.982, 4.478], [6.838, 4.387, 4.344], [8.803, 5.622, 3.463], [11.397, 5.032, 5.805], [14.136, 7.757, 5.275], [7.722, 6.474, 1.376], [12.592, 2.352, 8.198], [10.06, 1.934, 5.385], [8.319, 7.35, 5.147], [8.868, 13.838, 2.003], [5.288, 8.622, 10.628], [9.542, 10.484, 7.308], [2.481, 5.596, 13.165], [10.599, 7.369, 6.214], [0.726, 4.877, 6.784], [1.458, 10.248, 10.177], [3.166, 2.756, 8.42], [4.838, 13.946, 10.814], [2.626, 8.802, 3.907], [13.979, 13.995, 4.071]], "Ge": [[7.709, 8.924, 1.807], [2.329, 9.536, 1.599], [13.837, 9.775, 11.62], [9.523, 13.83, 5.652], [10.33, 0.02, 11.11], [11.771, 12.447, 10.243], [1.404, 8.258, 8.771], [7.956, 2.581, 11.4], [2.166, 2.13, 10.623], [3.927, 4.34, 2.046], [9.208, 1.744, 3.077], [9.844, 2.255, 13.797], [8.735, 7.745, 12.428], [0.164, 2.49, 6.533], [3.756, 6.498, 7.567], [11.056, 12.751, 2.318], [6.927, 7.735, 9.012], [2.527, 3.154, 12.92]], "Se": [[10.974, 10.594, 1.333], [13.558, 2.069, 4.333], [8.498, 13.315, 12.297], [6.071, 6.089, 7.484], [2.901, 5.182, 5.755], [7.255, 9.745, 7.703], [9.313, 1.638, 9.642], [9.168, 10.089, 12.385], [3.227, 8.811, 7.293], [9.255, 4.186, 12.537], [14.209, 9.045, 1.345], [2.44, 14.079, 11.033], [12.003, 4.698, 8.127], [8.792, 9.332, 3.913], [11.634, 1.043, 12.812]], "Te": [[4.886, 3.06, 14.137], [5.475, 1.549, 8.717], [7.695, 12.818, 4.078], [14.242, 6.036, 12.328], [13.293, 13.849, 1.561], [10.2, 6.908, 0.117], [10.886, 3.136, 1.704], [13.915, 2.774, 10.514], [12.206, 7.93, 10.927], [11.714, 12.494, 4.887], [4.894, 6.637, 2.483], [9.068, 6.696, 10.014], [9.157, 12.976, 8.071], [11.857, 8.492, 4.203], [1.478, 5.012, 1.304], [3.421, 12.165, 5.242], [8.004, 3.154, 6.421], [0.896, 10.762, 4.385], [2.452, 6.054, 9.799], [2.114, 0.831, 6.975], [5.512, 10.395, 1.962], [13.557, 13.544, 8.731], [12.893, 11.959, 12.561], [5.619, 13.026, 7.04], [5.446, 11.705, 12.843], [6.148, 7.483, 12.84], [5.854, 3.752, 10.528], [2.461, 12.115, 1.192]]}}, "structure_relaxed_by_dft": {"cubic_cell_side_angstrom": 14.348, "positions_angstrom": {"As": [[13.476, 7.776, 8.015], [2.163, 1.24, 2.202], [5.344, 1.164, 3.483], [2.96, 10.845, 12.948], [7.015, 2.724, 2.446], [0.78, 8.313, 13.393], [6.522, 11.002, 10.499], [3.402, 2.776, 3.684], [8.931, 10.916, 0.598], [10.868, 10.247, 9.586], [0.836, 2.424, 0.453], [4.444, 11.919, 9.421], [0.289, 11.267, 8.197], [3.197, 8.58, 13.871], [4.24, 0.08, 1.426], [7.936, 1.298, 13.507], [12.564, 10.053, 7.748], [14.15, 5.788, 4.906], [4.559, 9.904, 4.445], [6.914, 4.435, 4.208], [8.903, 5.725, 3.389], [11.812, 5.096, 5.483], [14.327, 8.129, 5.649], [7.849, 6.733, 1.39], [12.702, 2.266, 7.94], [10.114, 2.042, 5.336], [8.551, 7.353, 5.229], [9.041, 13.905, 2.037], [5.339, 8.799, 10.735], [9.523, 10.73, 7.484], [2.708, 5.306, 13.293], [10.898, 7.333, 6.134], [0.914, 4.938, 6.929], [1.396, 10.373, 10.241], [3.215, 2.586, 8.554], [4.594, 13.824, 11.03], [2.879, 8.212, 3.789], [0.228, 0.178, 3.648]], "Ge": [[7.725, 9.155, 1.981], [2.086, 9.353, 1.703], [13.891, 9.78, 11.735], [9.573, 14.01, 5.709], [10.35, 0.066, 11.192], [11.72, 12.477, 10.366], [1.43, 8.278, 8.942], [8.026, 2.766, 11.484], [2.005, 1.903, 10.646], [4.175, 4.214, 1.732], [9.254, 1.796, 3.021], [10.118, 2.459, 13.777], [8.766, 7.976, 12.495], [0.32, 2.586, 6.453], [3.899, 6.583, 7.677], [11.239, 12.852, 2.532], [6.959, 7.923, 9.086], [2.466, 2.836, 12.95]], "Se": [[11.132, 10.666, 1.525], [13.84, 2.428, 4.193], [8.509, 13.598, 12.494], [6.23, 6.313, 7.48], [3.13, 5.096, 5.961], [7.204, 10.003, 7.869], [9.389, 1.749, 9.752], [9.171, 10.335, 12.616], [3.158, 8.821, 7.309], [9.493, 4.36, 12.471], [14.264, 8.271, 1.258], [2.172, 13.881, 11.009], [11.815, 4.51, 7.833], [8.718, 9.475, 4.146], [11.814, 1.115, 12.775]], "Te": [[4.715, 1.751, 13.74], [5.545, 1.39, 8.76], [7.762, 13.014, 4.1], [0.283, 6.026, 12.179], [13.154, 14.291, 1.465], [10.192, 7.12, 0.161], [10.903, 3.34, 1.718], [13.952, 2.891, 10.227], [12.277, 7.863, 11.279], [11.848, 12.841, 5.072], [4.661, 6.782, 2.487], [9.172, 7.017, 10.046], [9.035, 13.219, 8.127], [12.138, 8.671, 4.29], [1.566, 4.863, 1.3], [2.897, 11.916, 4.907], [8.101, 3.363, 6.312], [0.517, 11.189, 3.648], [2.703, 6.172, 9.945], [2.171, 0.794, 6.93], [5.48, 10.571, 2.038], [13.494, 13.493, 8.752], [13.026, 12.041, 12.645], [5.116, 13.25, 7.262], [5.406, 11.853, 12.913], [6.209, 7.624, 12.906], [5.784, 3.766, 10.745], [1.67, 11.781, 0.807]]}}, "run_times": ["melt and quench on a learned NEP in LAMMPS, and an anneal on PET-MAD-S 1.6, 6 runs (99 to 101 atoms): 1,169 to 1,225 s each on 4 vCPUs (AMD EPYC).", "r²SCAN+rVV10 relaxation in VASP, 6 runs (99 to 101 atoms): 282 to 986 s each on 16 vCPUs (AMD EPYC, Intel Xeon).", "r²SCAN response to a field in VASP, with no result: 6,230 s on 16 vCPUs (AMD EPYC).", "r²SCAN+rVV10 elastic constants in VASP, 6 runs (99 to 101 atoms): 596 to 1,082 s each on 16 vCPUs (AMD EPYC, Intel Xeon).", "HSE06 levels in VASP, 4 runs (99 to 101 atoms): 172 to 251 s each on 16 vCPUs (AMD EPYC, Intel Xeon).", "r²SCAN optical spectrum in VASP, 4 runs (99 to 101 atoms): 416 to 1,192 s each on 16 vCPUs (AMD EPYC, Intel Xeon).", "r²SCAN response to a field in VASP, 3 runs (99 to 101 atoms): 2,056 to 2,233 s each on 16 vCPUs (AMD EPYC).", "r²SCAN+rVV10 force constants in VASP, 3 runs (99 to 101 atoms): 329 to 714 s each on 16 vCPUs (AMD EPYC, Intel Xeon)."]}